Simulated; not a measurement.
{"formula": "Ag5Zn4Al", "space_group": "P4/mmm", "property": "optical response and colour of a metal", "method": {"name": "r²SCAN", "program": "dft", "known_error": "In our tests on 21 metals, its reflectance near 633 nm missed the measured one by 4 percentage points in the median, but by 19 to 28 in copper, TiN and AuAl₂, and in an earlier test by 38 in VN."}, "notes": ["The spectrum is that of independent particles, without local fields or spin–orbit coupling. The free electrons' damping isn't calculated, but taken as 0.1 eV. The transitions between bands are smeared by 0.1 eV, and their lifetimes, which would smooth peaks and dips, are left out.", "A reflectance is a flat surface's at normal incidence, and the colour is that of its mirror reflection in daylight. They and ε are means over polarisations. The film is free-standing and has that mean ε, and the sunlight is AM1.5G. The sphere is far smaller than the wavelength, and a value for a range is a mean over photon energy. The dip is the lowest clear local minimum from 390 to 750 nm, and its place is only rough.", "r²SCAN puts the filled d bands of Ag too high, so any transitions from them begin too low, in a true metal by some tenths of an eV.", "The lowest plasmon is taken as the first energy at which ε₁ rises through zero with an ε₂ under 2, or under 5 if that zero is sharp. The strongest peak of energy loss can lie far higher. Over 8 eV ε₁ often grazes zero, so the plasmon can be many eV wide, and another zero could have counted. Its energy hasn't been tested against measurement."], "structure": {"cell": {"a": 3.176, "c": 15.458}, "sites": [["Ag", "1a", 0, 0, 0], ["Ag", "2g", 0, 0, 0.1986], ["Ag", "2g", 0, 0, 0.3981], ["Zn", "2h", 0.5, 0.5, 0.0989], ["Zn", "2h", 0.5, 0.5, 0.2963], ["Al", "1d", 0.5, 0.5, 0.5]], "relaxed_in": "r²SCAN", "starting_structure": "a calculated one, made by putting other elements into a structure from the Materials Project or the Crystallography Open Database and relaxing it with the learned potential PET-OMat"}, "values": {"unscreened_plasma_energy_of_free_electrons_eV": 8.29, "least_unscreened_plasma_energy_over_polarisations_eV": 7.69, "polarisation_of_plasmon_and_onset": "across c", "lowest_plasmon_eV": 10.82, "interband_onset_eV": null, "reflectance_percent": {"450 nm": 65, "550 nm": 62, "633 nm": 59, "650 nm": 60}, "permittivity_at_633_nm": {"ε1": -6.6, "ε2": 14}, "dip_in_reflectance": {"wavelength_nm": 630, "reflectance_percent": 59}, "interband_ε2": {"0.5 eV": 52, "0.75 eV": 14, "1 eV": 8.2, "1.25 eV": 4.7, "1.5 eV": 5.6, "2 eV": 14, "3 eV": 12, "5 eV": 2.7}, "plasmonic_quality_−ε1/ε2_at_633_nm": 0.47, "colour_CIELAB": {"L*": 83, "a*": 0, "b*": -3, "C*": 3}, "sunlight_absorbed_by_an_opaque_piece_percent": 22, "daylight_through_a_10_nm_film_percent": 25, "width_of_hyperbolic_range_eV": 0.0, "absorption_of_a_small_sphere_in_water_um2_per_um3": {"400 to 700 nm": 16, "700 to 1350 nm": 2.4}, "mean_interband_ε2_from_800_to_2500_nm": 12}, "ground_state": {"method": "r²SCAN", "program": "dft", "energy_above_hull_meV_per_atom": 26, "magnetic_order": "none"}, "notes_on_the_results": {"notes": ["The free electrons' plasma energy is 8.29 eV (8.6 across c and 7.7 along c). The plasmon is given for light polarised across c, where the crystal conducts best. That polarisation's ε₁ first rises through zero at 7.34 eV, but with an ε₂ of 2.4 that is too damped to count as a plasmon. With such a loss a zero counts only if its width is under a fifth of its energy, and this one's width is 5.44 eV. The lowest zero that is sharp, or has little loss, is the plasmon at 10.82 eV.", "Up to 8 eV, the mean ε₂ of the transitions between bands has a local peak of 16 at 2.3 eV. For light polarised across c, the ε₂ of the transitions between bands is already over 1 at 0.3 eV, the lowest energy that is looked at, so no onset is given. A clear window, in which it stays under 1 just above the plasmon, is looked for only where the plasmon lies under 5 eV.", "At 633 nm, depending on the polarisation, it reflects 61% across c and 56% along c, a contrast of 4 points by the unrounded values.", "Between 0.5 and 5 eV, a small sphere of it in water absorbs with its most prominent peak at 4.84 eV, where its cross-section for each volume is 192 μm² per μm³ and ε is −3.3 + 2.7i for the polarisation that absorbs most. The sphere's plasmon needs ε₁ near −3.5 and a small ε₂.", "From 7.23 eV to 7.33 eV, ε₁ is negative for one polarisation and positive for another. But to count as hyperbolic it has to be larger in size than ε₂ in both, and no such range is 0.05 eV wide. Within that stretch it comes nearest at 7.29 eV, where ε is −0.04 + 2.4i across c and 0.04 + 2.3i along c."]}, "run_times": {"this_property": ["r²SCAN single point with independent-particle optics (10 atoms, 392 k-points, 123 bands, k·p interpolation between the k-points): 71 s on 4 vCPUs (AMD EPYC)."]}}